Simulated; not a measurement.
{"formula": "NaIrF6", "space_group": "C2/m", "property": "effective masses", "method": {"name": "r²SCAN without spin–orbit coupling or phonons, as the bare bands' conductivity masses, averaged over each edge's carriers at 300 K", "program": "The DFT code and BoltzTraP2 26.3.1"}, "notes": ["A carrier's mass is the harmonic mean over directions.", "The distance to the next band is the least at one k-point, among the states within 0.1 eV of the edge.", "Spin–orbit coupling on its heavy atoms can change the masses markedly.", "The moments are held in their order, which a real crystal may have lost at 300 K. Another order, even of nearly the same energy, can halve or double a heavy mass.", "Values are capped at 50 mₑ. A heavier mass is only rough, and the interpolation's noise can make it far too light.", "The magnetic cell is 4 times as large as the crystal's primitive cell. That folds the bands, so the next band can be the same one, brought from another wavevector.", "The remaining notes are on the crystal's structure and ground state.", "The magnetic orders were compared without spin–orbit coupling, which is strong on Ir, and can change which is lowest.", "r²SCAN can choose the wrong magnetic order, or give one to a crystal that really has none."], "caution": "Some of these results are doubtful; see the notes after them.", "values": {"electron_mass_mₑ": 38, "electron_masses_by_direction_mₑ": {"along b": 14, "at 8° from the normal to the ab plane": "over 50", "at 8° from a": "over 50"}, "electron_density_of_states_mass_mₑ": 20, "effective_density_of_conduction_states_at_300_K_per_cm3": 2.2e+21, "distance_to_the_next_conduction_band_of_its_spin_eV": 0.0, "hole_mass_mₑ": "over 50", "hole_masses_by_direction_mₑ": {"at 2° from the normal to the ab plane": "over 50", "along b": "over 50", "at 2° from a": "over 50"}, "hole_density_of_states_mass_mₑ": 25, "effective_density_of_valence_states_at_300_K_per_cm3": 3.1e+21, "distance_to_the_next_valence_band_of_its_spin_eV": 0.0}, "structure": {"cell": {"a": 9.503, "b": 5.935, "c": 5.499, "beta": 124.37}, "sites": [["Na", "2a", 0, 0, 0], ["Ir", "2d", 0, 0.5, 0.5], ["F", "4i", 0.2733, 0, 0.4031], ["F", "8j", 0.0602, 0.2725, 0.7802]], "relaxed_in": "r²SCAN", "starting_structure": "a calculated one from the Alexandria database"}, "ground_state": {"method": "r²SCAN", "program": "dft", "energy_above_hull_meV_per_atom": 5, "magnetic_order": "antiferromagnetic", "kind_of_order_is_decided_in_this_method": false}, "notes_on_the_results": {"notes": ["Electrons: 13.8 mₑ along b, 160 at 8° from the normal to the ab plane and 1800 at 8° from a, with a harmonic mean of 37.8. Their density-of-states mass, with all bands and valleys, is 19.6 mₑ. At the edge's own wavevector, the next band of its spin lies 0.04 eV higher. Among the states within 0.1 eV of the edge, that vertical distance falls to zero.", "Holes: 93 mₑ at 2° from the normal to the ab plane, 100 along b and 630 at 2° from a, with a harmonic mean of 130. Their density-of-states mass, with all bands and valleys, is 25.1 mₑ. At the edge's own wavevector, the next band of its spin lies 0.07 eV lower. Among the states within 0.1 eV of the edge, that vertical distance falls to zero.", "The gap of these bands, 0.45 eV, is well under HSE06's, 1.99, so their edges may be other states than the real ones, or have other shapes.", "The remaining notes are on the crystal's structure and ground state.", "The crystal's relaxation began in space group Fm-3m with 8 atoms in the primitive cell, and didn't keep that symmetry.", "The crystal lies 5 meV per atom above another structure of this formula, one built by analogy with a form of LiIrF₆, in space group R-3.", "The magnetic order is undecided, since the lowest states are too close to rank with confidence.", "The gap depends on the order: in r²SCAN and on the same k-points, another state, with a net moment of 2.0 μB per formula unit, has a gap that is 0.10 eV narrower.", "The ground state's band edges weren't searched for again with spin–orbit coupling, so its gap with that may be too wide.", "Without a U, the gap in r²SCAN of a compound with moments on an open d shell can be several times too narrow.", "By the formula's charges, its Ir has four 5d electrons, and in an octahedron spin–orbit coupling usually leaves such an ion with no moment (J = 0). So the real crystal may well have no moments on Ir, and no order of them. In our tests K₂OsBr₆ and Ba₂YIrO₆ kept their moments even with the coupling, though both are really non-magnetic (Warzanowski et al., doi:10.1103/PhysRevB.108.125120, 2023; and Hammerath et al., arXiv:1707.06027, 2017)."], "on_the_method": {"known_error": "We have no test on magnets or on bands as narrow as its electrons' and holes', whose masses depend strongly on the functional, and whose real carriers often hop as small polarons."}}, "run_times": {"this_property": ["r²SCAN single point with band energies, 4 runs (32 atoms, 80 k-points, spin-polarised): from 47 s (bands at 36 k-points) to 3.3 min (bands at 320 k-points) on 16 vCPUs (Intel Xeon), summing to 9.1 min.", "BoltzTraP2, band interpolation and Boltzmann transport (32 atoms, 12 bands, 80 irreducible k-points): 5 s on 4 vCPUs (AMD EPYC).", "Together these used 2.4 vCPU-hours."]}}